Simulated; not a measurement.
{"formula": "TiP4O12", "space_group": "C2/c", "property": "Bader charges", "method": {"name": "r²SCAN, with Bader's analysis of the density", "program": "our DFT code", "known_error": "In our tests on over 100 crystals, our DFT code's and VASP's mean charges of an element differed by 0.01 e in the median, and by about 0.3 e at most, in perchlorates, where our DFT code's match a calculation with all the electrons."}, "notes": ["Sites are numbered by element in the order of the structure's list, and are given only where an element's atoms differ by 0.05 e or more.", "A Bader charge is not an oxidation state: in a salt it's usually smaller, and in an alloy it also counts how the atoms share the space.", "Our own script averages the atoms' charges, and gives any maximum of the density on a bond between two like atoms of a non-metal or metalloid to those atoms.", "The remaining notes are on the crystal's structure and ground state.", "The gap in r²SCAN is typically 20 to 30% too narrow, by our tests."], "caution": "The crystal's structure or ground state is in some doubt; see the notes after the results.", "values": {"mean_charges_e": {"Ti": 2.48, "P": 3.88, "O": -1.5}, "charges_of_unlike_sites_e": {"P1": 3.84, "P2": 3.91, "O1": -1.47, "O2": -1.41, "O3": -1.59, "O4": -1.47, "O5": -1.45, "O6": -1.6}, "mean_basin_volumes_Å3": {"Ti": 6.9, "P": 2.9, "O": 16.0}}, "structure": {"cell": {"a": 8.074, "b": 11.381, "c": 9.364, "beta": 94.24}, "sites": [["Ti", "4e", 0, 0.1165, 0.25], ["P", "8f", 0.046, 0.3277, 0.0349], ["P", "8f", 0.2428, 0.0318, 0.532], ["O", "8f", 0.0046, 0.2877, 0.6084], ["O", "8f", 0.103, 0.2404, 0.1518], ["O", "8f", 0.0976, 0.4066, 0.3963], ["O", "8f", 0.1374, -0.0018, 0.6507], ["O", "8f", 0.1612, 0.1071, 0.415], ["O", "8f", 0.1972, 0.4195, 0.0472]], "relaxed_in": "r²SCAN", "starting_structure": "a calculated one from the Materials Project"}, "ground_state": {"method": "r²SCAN", "program": "our DFT code", "energy_above_hull_meV_per_atom": 39, "magnetic_order": "none"}, "notes_on_the_results": {"notes": ["The remaining notes are on the crystal's structure and ground state.", "Another structure of this formula, one from the Materials Project in space group Pbcn, lies 21 meV per atom below the crystal."]}, "run_times": {"this_property": ["Our DFT code, r²SCAN single point with Bader charges (34 atoms, 96 k-points): 26 s on 16 vCPUs (AMD EPYC)."]}}